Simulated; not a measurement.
{"formula": "PdCuAgAu", "space_group": "P4mm", "property": "relaxed structure and formation energy", "method": {"name": "r²SCAN", "program": "dft", "known_error": "On alloys and other crystals with few anions or none in our tests, it missed measured formation enthalpies by 0.05 eV per atom and volumes by 1.5% on average. Its competing phases and elements may have used any of our builds. Put on one zero, their energies agreed within 0.13 meV per atom in nine of ten, but about one magnetic run in fifty ended in another state."}, "notes": ["A learned potential took the relaxation's first steps, and DFT finished it. No distortion of lower symmetry was looked for, except any that an order of spins or orbitals brings, so the crystal may be unstable against one.", "The values with spin–orbit coupling rest on a further run, with no atom moved. All the others leave it out.", "The hull is built from a list of measured and predicted phases of these elements, in the same method. Most of those were relaxed by a learned potential and then loosely by DFT, which in a few left the potential's cell as it was.", "In our tests the cohesive energies of 22 transition metals missed by 0.4 eV per atom on average, and a compound carries its elements' errors in proportion.", "The states at the Fermi level are averaged over about 0.1 eV.", "The formation energy is relative to fcc Pd (ferromagnetic in r²SCAN, unlike the real metal; the moments lower that metal by about 10 meV per Pd atom), fcc Cu, fcc Ag and fcc Au.", "Our list of phases has no other structure of this formula, so none was compared."], "structure": {"cell": {"a": 2.896, "c": 7.281}, "sites": [["Pd", "1a", 0, 0, 0], ["Cu", "1b", 0.5, 0.5, 0.2154], ["Ag", "1b", 0.5, 0.5, 0.7335], ["Au", "1a", 0, 0, 0.4486]], "relaxed_in": "r²SCAN", "before_relaxation": {"source": "a calculated one from the Alexandria database", "space_group": "P4mm", "cell": {"a": 2.881, "c": 7.632}, "sites": [["Pd", "1a", 0, 0, 0], ["Cu", "1b", 0.5, 0.5, 0.2173], ["Ag", "1b", 0.5, 0.5, 0.7348], ["Au", "1a", 0, 0, 0.4517]]}}, "values": {"formation_energy_eV_per_atom": -0.097, "energy_above_hull_meV_per_atom": 31, "cohesive_energy_eV_per_atom": 3.67, "band_gap_eV": 0.0, "states_at_fermi_level_per_eV_per_atom": 0.27, "unenhanced_sommerfeld_coefficient_mJ_per_K2_per_mol_of_atoms": 0.64, "density_g_per_cm3": 12.91, "volume_Å3_per_atom": 15.26, "magnetic_order": "none", "formation_energy_with_spin_orbit_eV_per_atom": -0.099, "band_gap_with_spin_orbit_eV": 0.0, "states_at_fermi_level_with_spin_orbit_per_eV_per_atom": 0.28, "dimensions_of_bonding": 3, "is_polar": true, "nearest_neighbours_Å": {"Pd–Cu": 2.58, "Cu–Au": 2.66, "Pd–Ag": 2.82}, "neighbours": {"Pd": "4 Cu at 2.58 Å, 4 Ag at 2.82 Å and 4 Pd at 2.90 Å", "Cu": "4 Pd at 2.58 Å, 4 Au at 2.66 Å and 4 Cu at 2.90 Å [distorted cuboctahedron]", "Ag": "4 Pd at 2.82 Å, 4 Ag at 2.90 Å and 4 Au at 2.91 Å [cuboctahedron]", "Au": "4 Cu at 2.66 Å, 4 Au at 2.90 Å and 4 Ag at 2.91 Å"}, "shortest_distances_of_other_pairs_Å": {"Pd–Au": 3.27, "Cu–Ag": 3.51}, "lowest_mixture_of_other_formulas": [{"formula": "PdAg2Au", "space_group": "P4/mmm", "share_of_atoms": 0.5, "formation_energy_eV_per_atom": -0.116, "structure_is_from": "Alexandria"}, {"formula": "PdCu2Au", "space_group": "I4/mmm", "share_of_atoms": 0.5, "formation_energy_eV_per_atom": -0.14, "structure_is_from": "OQMD"}], "energy_above_that_mixture_meV_per_atom": 31}, "notes_on_the_results": {"notes": ["No lower state came from starting with parallel spins."]}, "run_times": {"relaxation_and_ground_state": ["The learned potential PET-MAD, first guess at the structure, which DFT may not use (4 atoms): 12 s on 4 vCPUs (AMD EPYC).", "r²SCAN single point, 4 runs (4 atoms): from 6 s (128 k-points, spin-polarised) to 12 s (486 k-points, spin-polarised, light settings) on 4 vCPUs (AMD EPYC), summing to 36 s.", "r²SCAN relaxation (4 atoms, 588 k-points, 6 steps): 16 s on 4 vCPUs (AMD EPYC).", "r²SCAN relaxation (4 atoms, 3,468 k-points, 7 steps): 19 s on 16 vCPUs (AMD EPYC).", "r²SCAN single point with band energies (4 atoms, 726 k-points, bands at 329 k-points): 20 s on 4 vCPUs (AMD EPYC).", "r²SCAN single point with density of states (4 atoms, 2,250 k-points): 25 s on 4 vCPUs (AMD EPYC).", "r²SCAN+SOC single point with density of states (4 atoms, 2,250 k-points): 25 s on 16 vCPUs (AMD EPYC).", "Together these used 19 vCPU-minutes."]}}